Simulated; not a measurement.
{"formula": "Y6PdBi2", "space_group": "P-62m", "property": "relaxed structure and formation energy", "method": {"name": "r²SCAN+rVV10", "program": "our DFT code", "known_error": "On compounds with a large volume per atom in our tests, it missed measured formation enthalpies by 0.06 eV per atom and volumes by 1.7% on average. Its competing phases and elements may have used any of our builds. Put on one zero, their energies agreed within 0.13 meV per atom in nine of ten, but about one magnetic run in fifty ended in another state."}, "notes": ["A learned potential took the relaxation's first steps, and DFT finished it. No distortion of lower symmetry was looked for, except any that an order of spins or orbitals brings, so the crystal may be unstable against one.", "The values with spin–orbit coupling rest on a further run, with no atom moved and the spins started along c. All the others leave it out. In our tests on six compounds, our DFT code and VASP differed by 0.01 eV per atom on average in the coupling's effect on the formation energy.", "The hull is built from a list of measured and predicted phases of these elements, in the same method. Most of those were relaxed by a learned potential and then loosely by DFT, which in a few left the potential's cell as it was.", "In our tests the cohesive energies of 22 transition metals missed by 0.4 eV per atom on average, and a compound carries its elements' errors in proportion.", "Without spin–orbit coupling, which lowers free atoms of Tl, Pb, Bi and Po, the cohesive energy is too high.", "The states at the Fermi level are averaged over about 0.1 eV.", "A label such as Y1 counts that element's sites, in the structure's order.", "Our list of phases has no other structure of this formula, so none was compared.", "r²SCAN+rVV10 can give a metal moments that are too large, or that the real one lacks, and can choose the wrong order."], "structure": {"cell": {"a": 8.427, "c": 4.138}, "sites": [["Y", "3f", 0.4033, 0, 0], ["Y", "3g", 0.759, 0, 0.5], ["Pd", "1a", 0, 0, 0], ["Bi", "2d", "1/3", "2/3", 0.5]], "relaxed_in": "r²SCAN+rVV10", "before_relaxation": {"source": "a calculated one from the Alexandria database", "space_group": "P-62m", "cell": {"a": 8.503, "c": 4.136}, "sites": [["Y", "3f", 0.3994, 0, 0], ["Y", "3g", 0.7577, 0, 0.5], ["Pd", "1a", 0, 0, 0], ["Bi", "2d", "1/3", "2/3", 0.5]]}}, "values": {"formation_energy_eV_per_atom": -0.743, "energy_above_hull_meV_per_atom": 0, "cohesive_energy_eV_per_atom": 4.7, "band_gap_eV": 0.0, "states_at_fermi_level_per_eV_per_atom": 0.59, "unenhanced_sommerfeld_coefficient_mJ_per_K2_per_mol_of_atoms": 1.39, "density_g_per_cm3": 6.9, "volume_Å3_per_atom": 28.28, "magnetic_order": "ferromagnetic", "kind_of_order_is_decided_in_this_method": true, "net_moment_μB_per_formula_unit": 4.47, "formation_energy_with_spin_orbit_eV_per_atom": -0.726, "band_gap_with_spin_orbit_eV": 0.0, "states_at_fermi_level_with_spin_orbit_per_eV_per_atom": 0.59, "dimensions_of_bonding": 3, "is_polar": false, "nearest_neighbours_Å": {"Y–Pd": 2.9, "Y–Bi": 3.27}, "neighbours": {"Y1": "4 Bi at 3.30 Å, 1 Pd at 3.40 Å and 6 Y (4 at 3.61 and 2 at 3.64 Å)", "Y2": "2 Pd at 2.90 Å (91° apart), 2 Bi at 3.27 Å and 8 Y (2 at 3.52, 4 at 3.61 and 2 at 3.64 Å)", "Pd": "9 Y (6 at 2.90 and 3 at 3.40 Å)", "Bi": "9 Y (3 at 3.27 and 6 at 3.30 Å)"}, "lowest_mixture_of_other_formulas": [{"formula": "Y5PdBi2", "space_group": "Pnma", "share_of_atoms": 0.889, "formation_energy_eV_per_atom": -0.829, "structure_is_by_analogy": true}, {"formula": "Y", "share_of_atoms": 0.111}], "energy_above_that_mixture_meV_per_atom": -7}, "notes_on_the_results": {"notes": ["The formation energy is relative to hcp Y (ferromagnetic in r²SCAN+rVV10, unlike the real metal; the moments lower that metal by about 40 meV per Y atom), fcc Pd (ferromagnetic in r²SCAN+rVV10, unlike the real metal; the moments lower that metal by about 10 meV per Pd atom) and rhombohedral Bi.", "The relaxed crystal is itself among the listed phases, one from Alexandria."]}, "run_times": {"relaxation_and_ground_state": ["The learned potential PET-MAD, first guess at the structure, which DFT may not use (9 atoms): 11 s on 4 vCPUs (AMD EPYC).", "Our DFT code, r²SCAN+rVV10 single point, 4 runs (9 atoms): from 17 s (250 k-points, light settings) to 47 s (250 k-points, spin-polarised, light settings) on 4 vCPUs (AMD EPYC), summing to 2.2 min.", "Our DFT code, r²SCAN+rVV10 single point, 6 runs (spin-polarised): from 13 s (9 atoms, 360 k-points, light settings) to 75 s (18 atoms, 216 k-points) on 16 vCPUs (AMD EPYC), summing to 3.5 min.", "Our DFT code, r²SCAN+rVV10 relaxation, 2 runs (spin-polarised, 4 steps): 18 s (9 atoms, 225 k-points) and 47 s (18 atoms, 84 k-points) on 16 vCPUs (AMD EPYC).", "Our DFT code, r²SCAN+rVV10 single point (18 atoms, 5×5×5 k-mesh, spin-polarised, light settings): 3.5 min on 16 vCPUs (AMD EPYC).", "Our DFT code, r²SCAN+rVV10 single point with band energies (9 atoms, 432 k-points, bands at 98 k-points, spin-polarised): 28 s on 16 vCPUs (AMD EPYC).", "Our DFT code, r²SCAN+rVV10 single point with density of states (9 atoms, 112 k-points, 896-point k-mesh for the density of states, spin-polarised): 18 s on 16 vCPUs (AMD EPYC).", "Our DFT code, r²SCAN+rVV10+SOC single point with density of states (9 atoms, 112 k-points, 896-point k-mesh for the density of states): 44 s on 16 vCPUs (AMD EPYC).", "Together these used 2.7 vCPU-hours."]}}